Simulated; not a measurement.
{"formula": "BaCuAlGe2", "space_group": "I-4m2", "property": "plasma frequency and Fermi velocity", "method": {"name": "r²SCAN", "program": "The DFT code and BoltzTraP2 26.3.1", "known_error": "In our tests on 28 metals, its plasma frequencies missed the measured ones by 13% in the median and were mostly too high, most of all in the magnets Fe and FeSn, at 1.7 and 2.6 times the measured."}, "notes": ["BoltzTraP2 interpolated the bands from 3159 irreducible k-points. The sums over the Fermi surface are at 300 K, without spin–orbit coupling. The plasma frequency is Drude's, unscreened. All electrons are taken to have one mean free path λ, which isn't calculated. Correlations that make electrons heavier are left out."], "values": {"plasma_frequency_eV": 2.72, "rms_fermi_velocity_1e5_m_per_s": 5.09, "resistivity_times_mean_free_path_1e-16_ohm_m2": 36.2, "lowest_plasma_frequency_eV": 2.36, "highest_plasma_frequency_eV": 2.89, "resistivity_times_mean_free_path_along_best_axis_1e-16_ohm_m2": 33.1, "resistivity_times_mean_free_path_along_worst_axis_1e-16_ohm_m2": 44.2}, "structure": {"cell": {"a": 4.417, "c": 10.784}, "sites": [["Ba", "2a", 0, 0, 0], ["Cu", "2c", 0, 0.5, 0.25], ["Al", "2d", 0, 0.5, 0.75], ["Ge", "4e", 0, 0, 0.374]], "relaxed_in": "r²SCAN", "starting_structure": "a calculated one from the Alexandria database"}, "ground_state": {"method": "r²SCAN", "program": "dft", "energy_above_hull_meV_per_atom": 90, "magnetic_order": "none"}, "notes_on_the_results": {"notes": ["The plasma frequency is 2.89 eV in the ab plane and 2.36 along c, with a root mean square of 2.72. On their own k-mesh, these sums have 0.23 states per eV and atom at the Fermi level.", "The resistivity times λ is 33.1 × 10⁻¹⁶ Ω m² in the ab plane and 44.2 along c, with a harmonic mean of 36.2."]}, "run_times": {"this_property": ["r²SCAN single point with band energies, 6 runs (5 atoms, 512 k-points): from 19 s (bands at 89 k-points) to 34 s (bands at 320 k-points) on 4 vCPUs, summing to 2.9 min.", "r²SCAN single point with band energies, 4 runs (5 atoms, 512 k-points): from 12 s (bands at 444 k-points) to 21 s (bands at 1,579 k-points) on 16 vCPUs (AMD EPYC), summing to 71 s.", "BoltzTraP2, band interpolation and Boltzmann transport, 5 runs (5 atoms, 4 bands): from 6 s (180 irreducible k-points) to 75 s (3,159 irreducible k-points) on 4 vCPUs (AMD EPYC), summing to 1.9 min.", "Together these used 38 vCPU-minutes."]}}